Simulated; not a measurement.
{"formula": "MgV2O6", "space_group": "C2/m", "property": "orbital make-up of the electronic states", "method": {"name": "r²SCAN, with Löwdin's projections of the states", "program": "our DFT code", "known_error": "In our tests on 61 crystals, our DFT code and VASP agreed within 0.05 eV on a centre and 1 point on a share nine times in ten, but another choice of orbitals often changes a share by 10 to 60% of itself, and typically moves a centre by 0.1 eV, or by 0.3 for an early metal's d and 0.7 for a metal's p."}, "notes": ["Our DFT code projects the states on free atoms' orbitals, made orthogonal by Löwdin's method, and our own script averages over energy, so counts and shares are approximate.", "A shell's centre is the mean energy of the middle 80% of its filled states, over all its element's atoms, and its marks are the means around their 10% and 90% points. Its count includes its share of the bonds, so a formally empty shell has one too.", "What a shell has below the lowest energy that is counted, as in the 2s bands of N, O and F, is left out, so its count can be short.", "Energies are from the valence-band top, and states are counted down to −12 eV. A shell may have gaps between its marks, so its centre is a mean and needn't be a level. Weight in a distant band can pull a mark far out, and the centre too.", "The shares of the highest filled and the lowest empty state are means over any states that are degenerate with them. Those within 0.3 eV can differ, since a flatter band nearby can outweigh that state.", "The rest of the states lies in shells that aren't named, such as most elements' outer s, or in no orbital, as between the atoms. Most metals' empty p shells aren't projected on, so their neighbours' counts and shares take in part of that weight.", "The remaining notes are on the crystal's structure and ground state.", "A real form can lie above another if it is made at high pressure or temperature. DFT can also misrank two forms, as r²SCAN puts rutile above anatase, and hcp Co above bcc.", "In our tests on thirteen oxides of pentavalent V, the gap in r²SCAN was from 13% narrower than the measured one to 30% wider, and more often wider."], "caution": "The crystal's structure or ground state is in some doubt; see the notes after the results.", "values": {"filled_shells": {"V 3d": {"electrons_per_atom": 2.9, "centre_eV": -3.22, "lower_mark_eV": -4.7, "upper_mark_eV": -1.6}, "O 2p": {"electrons_per_atom": 4.8, "centre_eV": -2.23, "lower_mark_eV": -4.4, "upper_mark_eV": -0.5}}, "shares_within_0.3_eV_of_the_valence_band_top_percent": {"O 2p": 96, "V 3d": 3, "the rest": 1}, "shares_within_0.3_eV_of_the_conduction_band_bottom_percent": {"V 3d": 77, "O 2p": 17, "the rest": 6}, "shares_of_the_highest_filled_state_percent": {"O 2p": 97, "V 3d": 2, "the rest": 1}, "shares_of_the_lowest_empty_state_percent": {"V 3d": 80, "O 2p": 13, "the rest": 7}}, "structure": {"cell": {"a": 9.327, "b": 3.439, "c": 6.785, "beta": 111.56}, "sites": [["Mg", "2a", 0, 0, 0], ["V", "4i", 0.1953, 0, 0.6597], ["O", "4i", 0.0418, 0, 0.7268], ["O", "4i", 0.3084, 0, 0.4363], ["O", "4i", 0.3489, 0, 0.8853]], "relaxed_in": "r²SCAN", "starting_structure": "a calculated one from the Open Quantum Materials Database"}, "ground_state": {"method": "r²SCAN", "program": "our DFT code", "energy_above_hull_meV_per_atom": 13, "magnetic_order": "none"}, "notes_on_the_results": {"notes": ["The remaining notes are on the crystal's structure and ground state.", "The crystal's relaxation began in space group P-1 with 9 atoms in the primitive cell, and ended within 0.03 Å of the higher symmetry of space group C2/m.", "The crystal lies 13 meV per atom above another structure of this formula, one built by analogy with a form of NiV₂O₆, in space group C2/c."]}, "run_times": {"this_property": ["Our DFT code, r²SCAN single point with density of states (9 atoms, 256 k-points, 2,601-point k-mesh for the density of states): 17 s on 16 vCPUs (AMD EPYC)."]}}